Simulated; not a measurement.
{"material": "amorphous Y₂O₃", "defect": "Co in place of Y", "method": "These results are calculated by density functional theory, in the hybrid HSE06 unless a key names another functional. The film is modelled by 6 periodic cells, with no surface, which were chosen from 12 for a low energy and a wide gap. First the learned potential PET-MAD-S 1.6 quenched them from the melt at about 600 K/ps, with springs to keep hot anions from pairing. r²SCAN then aged each by keeping whichever of over 100 local disturbances lowered it, and r²SCAN+rVV10 relaxed it to zero stress. Plain r²SCAN then relaxed its atoms once more. Each site is a random Y atom of a cell. The film only relaxes about the defect, and isn't melted or annealed with it, so an impurity that was there during growth may be bonded otherwise. Our plane-wave PAW DFT code relaxed each charge at fixed volume and spin, first in r²SCAN (500 eV) from distorted starts and from the neighbouring charges' structures, and then in HSE06 (450 eV) from the best of those, at the k-point (¼, ¼, ¼), with Γ too for the band edges. Spin–orbit coupling and zero-point motion are left out. Charged cells have Kumagai and Oba's correction, and vertical levels that of Gake et al., both in our own code, with the film's dielectric constants from perturbation theory in r²SCAN, at Γ in one to three of its cells.", "known_error": "In our tests, mostly on vacancies, H and main-group guests in oxides and nitrides, a site's thermodynamic level in HSE06 moved by 0.05 eV in VASP at the same structures (root mean square), by 0.2 in a cell four times as large, and by 0.2 with 60% more starts, which moved a mean of six sites by 0.1. Most hardly moved, and a few by 1 eV or more. Those starts moved HSE06's vertical levels by 0.4 eV, and formation energies in both HSE06 and r²SCAN by 0.2, apart from two sites in Si₃N₄. Where we compared them, HSE06's gaps of such cells lay from about 1.5 eV under measured ones (SiO₂ and AlN) to about 1 over (Nb₂O₅), so whether a level near an edge is in a real film's gap isn't settled.", "check_against_measurements": "In HSE06, eleven vertical levels in amorphous oxides were 0.9 eV from measured absorption, photoemission and detrapping energies (root mean square), which misses our bar of 0.6, though an absorption also has the attraction that these leave out. The error in a change was 1.2 eV, against 2.1 for predicting none. HSE06's thermodynamic levels in two silicate glasses failed against redox potentials in melts: under 80% of pairs were in order, and changes were worse than predicting none. A melt compensates each charge and these cells don't, and the errors follow the defect's charge, by about 1 eV for each unit.", "definitions": "A level is the Fermi level at which two relaxed charges are equal in energy, whatever barrier lies between them. A vertical level keeps the atoms of its first charge, and has no attraction between electron and hole. Each method's edges are its own highest filled and lowest empty levels of the same cell with nothing added. They can be tail states, and they and the film's own traps can lie on the miscoordinated atoms that a fast quench leaves. U is the level at which a charge gains an electron less that at which it loses one. It is given only at sites where every carrier is on or beside the defect, and the spin on the Co changes in both steps with no bond between anions made or broken, so its mean needn't be the difference of the mean levels. A carrier counts as spread if under about half of it lies in a sphere of 15 atoms' volume. So small a cell can't hold a shallow, hydrogen-like state. A state with no unpaired electron is spin-restricted. Each method has its own state of each charge, which is the lowest that it found, except that one with a spread carrier has to be 0.7 eV lower to count, and one with a carrier trapped elsewhere 0.5 eV. Charges that weren't tried can be lower, as the film itself can trap further carriers. A bond is any contact within 0.45 Å of the covalent radii's sum that no third atom bridges at over 80°. Formation energies have the Fermi level at the method's own valence edge, and exchange atoms with fcc Co and hcp Y. They leave out what the glass itself gained, where undoing the defect shows a gain. If the Co held all the change, its formal valence would be the charge plus 3. An atom's spin or share is that in its Voronoi cell.", "charges_tried": ["+1", "0", "−1", "−2"], "site": "2 of 6", "place_angstrom": [2.81, -0.21, 11.18], "bonds_of_the_Y_that_was_there_in_r2scan": "O at 2.18, O at 2.19, O at 2.25, O at 2.28, O at 2.33, O at 2.42 Å", "the_host_cells_atoms_by_number_of_bonds_in_r2scan": {"O": {"3": 4, "4": 47, "5": 11, "6": 1}, "Y": {"5": 3, "6": 27, "7": 12}}, "structure_before_relaxing_made_from_the_r2scan_host": {"lattice_angstrom": [[11.455, 0.092, 0.089], [0.092, 11.572, -0.126], [0.09, -0.124, 11.455]], "positions_angstrom": {"O1": [4.15, 7.59, 1.45], "O2": [3.32, 0.15, 6.39], "O3": [8.5, 4.75, 6.51], "O4": [3.83, 10.41, 1.2], "O5": [8.92, -0.12, 9.25], "O6": [6.04, 8.79, 7.03], "O7": [9.26, 0.54, 0.74], "O8": [3.21, 8.21, 4.24], "O9": [7.37, 13.41, 3.68], "O10": [1.26, 9.61, 11.35], "O11": [6.5, 11.57, 6.21], "O12": [5.16, 11.05, 3.72], "O13": [8.3, 5.73, 9.24], "O14": [3.01, 2.7, 5.67], "O15": [9.29, 10.28, 6.3], "O16": [1.17, 6.9, 1.52], "O17": [6.45, 7.54, 3.89], "O18": [9.6, 9.3, 11.13], "O19": [0.4, 8.62, 5.49], "O20": [8.01, 2.88, 9.54], "O21": [9.29, 7.41, 6.0], "O22": [3.98, 9.68, 9.86], "O23": [5.86, 2.96, 6.08], "O24": [5.26, 3.22, 8.71], "O25": [3.63, 4.9, 2.21], "O26": [6.92, 2.19, 1.05], "O27": [11.32, 3.53, 6.54], "O28": [2.97, 9.13, 7.36], "O29": [8.6, 8.38, 8.49], "O30": [8.04, 9.95, 3.77], "O31": [5.69, 5.8, 7.68], "O32": [11.65, 6.33, 7.05], "O33": [6.07, 7.44, 9.97], "O34": [3.59, 5.32, 4.93], "O35": [9.76, 6.69, 3.42], "O36": [2.46, 3.6, 8.33], "O37": [0.7, 0.8, 0.2], "O38": [7.3, 8.3, 1.05], "O39": [4.67, 4.47, 11.12], "O40": [4.44, 2.32, 3.11], "O41": [-0.59, 4.27, 9.55], "O42": [10.25, 3.59, 0.99], "O43": [6.17, 0.18, 9.04], "O44": [7.22, 5.12, 11.94], "O45": [0.8, 5.19, 4.1], "O46": [1.7, 10.59, 3.31], "O47": [2.89, 6.92, 9.91], "O48": [2.9, 0.8, 9.14], "O49": [0.15, 7.43, 9.55], "O50": [6.61, 10.89, 0.46], "O51": [6.46, 4.93, 3.2], "O52": [9.55, 3.8, 3.85], "O53": [9.9, 0.8, 3.59], "O54": [0.5, 0.48, 5.97], "O55": [8.9, 1.73, 6.65], "O56": [0.16, 10.06, 8.44], "O57": [1.88, 4.11, 11.0], "O58": [9.65, 6.49, 0.62], "O59": [10.59, 9.57, 2.28], "O60": [4.03, 1.57, 0.29], "O61": [0.95, 2.18, 3.07], "O62": [2.92, 6.2, 7.37], "O63": [-0.2, 1.56, 8.88], "Y64": [9.75, 3.48, 7.99], "Y65": [6.03, 9.42, 4.78], "Y66": [4.6, 6.49, 3.45], "Y67": [7.4, 3.78, 4.8], "Y68": [0.33, 2.67, 10.79], "Y69": [7.76, 6.56, 2.3], "Y70": [6.23, 4.97, 9.73], "Y71": [1.9, -1.37, 5.56], "Y72": [1.86, 8.81, 9.34], "Y73": [5.47, 3.79, 1.54], "Y74": [1.27, 5.49, 8.82], "Y75": [7.63, 10.21, 7.83], "Y76": [5.14, 0.53, 1.92], "Y77": [10.67, 8.26, 7.6], "Y78": [8.28, 7.58, 10.51], "Y79": [7.5, 0.82, 10.76], "Y80": [4.35, 10.89, 8.0], "Y81": [6.79, 1.95, 7.79], "Y82": [10.51, 11.75, 7.42], "Y83": [4.1, 4.32, 6.89], "Y84": [-0.35, 5.28, 2.22], "Y85": [9.95, 8.81, 4.38], "Y86": [8.99, 4.65, -0.48], "Y87": [1.83, 1.78, 7.3], "Y88": [1.93, 6.74, 5.53], "Y89": [11.24, 8.05, 11.92], "Y90": [11.06, 2.31, 4.8], "Y91": [4.47, 7.55, 8.27], "Y92": [2.95, 5.94, 0.39], "Y93": [11.67, 0.2, 2.39], "Y94": [2.51, 8.91, 2.22], "Y95": [10.78, 11.05, 10.46], "Y96": [3.64, 2.83, 10.08], "Y97": [8.29, 11.86, 4.87], "Y98": [7.64, 6.74, 7.28], "Y99": [2.63, 3.6, 3.69], "Y100": [5.28, 8.99, 0.15], "Y101": [8.83, 2.24, 2.2], "Y102": [10.34, 5.51, 5.44], "Y103": [4.73, 1.3, 5.06], "Y104": [8.48, 10.14, 1.53], "Co105": [2.81, -0.21, 11.18]}}, "gap_in_hse06_ev": 5.22, "gap_in_r2scan_ev": 4.22, "levels": [{"charges": "+1/0", "above_valence_edge_in_hse06_ev": 0.82, "below_conduction_edge_in_hse06_ev": 4.4, "above_valence_edge_in_r2scan_ev": 0.62}, {"charges": "0/−1", "above_valence_edge_in_hse06_ev": 2.01, "below_conduction_edge_in_hse06_ev": 3.21, "above_valence_edge_in_r2scan_ev": 1.55}, {"charges": "−1/−2", "above_valence_edge_in_hse06_ev": 3.72, "below_conduction_edge_in_hse06_ev": 1.5, "above_valence_edge_in_r2scan_ev": 2.72}], "vertical_levels": [{"from_charge": "+1", "to_charge": "0", "above_valence_edge_in_hse06_ev": 2.11, "below_conduction_edge_in_hse06_ev": 3.11}, {"from_charge": "0", "to_charge": "+1", "above_valence_edge_in_hse06_ev": -0.24, "below_conduction_edge_in_hse06_ev": 5.46, "notes_on_hse06": ["Here it lies within the valence band."]}, {"from_charge": "0", "to_charge": "−1", "above_valence_edge_in_hse06_ev": 3.21, "below_conduction_edge_in_hse06_ev": 2.01}, {"from_charge": "−1", "to_charge": "0", "above_valence_edge_in_hse06_ev": 0.79, "below_conduction_edge_in_hse06_ev": 4.43}, {"from_charge": "−1", "to_charge": "−2", "above_valence_edge_in_hse06_ev": 5.4, "below_conduction_edge_in_hse06_ev": -0.17, "notes_on_hse06": ["Here it lies within the conduction band."]}, {"from_charge": "−2", "to_charge": "−1", "above_valence_edge_in_hse06_ev": 2.38, "below_conduction_edge_in_hse06_ev": 2.84}], "u_by_charge_in_hse06_ev": {"0": 1.19, "−1": 1.71}, "states_in_hse06": [{"charge": "+1", "unpaired_electrons": 3, "carriers": "on or beside the defect", "lowest_of_the_charges_tried_at_fermi_levels": "below 0.82 eV", "formation_energy_in_r2scan_ev": 5.46, "correction_included_in_hse06_ev": 0.04, "bonds_of_the_added_Co": "O at 1.77, O at 1.82, O at 1.86, O at 1.89, O at 1.89 Å", "atoms_with_most_spin": [{"atom": "Co105", "spin": 2.41}, {"atom": "O4", "spin": 0.33, "from_the_added_atom_angstrom": 1.8, "bonds": "Co at 1.77, Y at 2.22, Y at 2.31, Y at 2.96 Å"}, {"atom": "O10", "spin": 0.14, "from_the_added_atom_angstrom": 1.9, "bonds": "Co at 1.89, Y at 2.19, Y at 2.29, Y at 2.35 Å"}, {"atom": "O48", "spin": 0.11, "from_the_added_atom_angstrom": 1.9, "bonds": "Co at 1.89, Y at 2.29, Y at 2.38, Y at 2.62 Å"}], "other_minima": [{"uncorrected_energy_over_this_in_hse06_ev": 0.25, "unpaired_electrons": 1}, {"uncorrected_energy_over_this_in_hse06_ev": 0.39, "unpaired_electrons": 5}], "unpaired_electrons_tried_in_either_method": [1, 3, 5], "starts": {"HSE06": 3, "r²SCAN": 27}, "largest_force_ev_per_angstrom": 0.003, "relaxed_positions_of_atoms_that_moved_over_0.15_angstrom": {"O1": [3.86, 7.89, 1.66], "O2": [3.19, 0.4, 6.89], "O4": [2.63, 11.22, 1.33], "O5": [8.78, -0.25, 9.15], "O6": [6.3, 8.43, 6.76], "O7": [8.73, 0.49, 0.69], "O8": [3.29, 8.0, 4.52], "O9": [7.59, 13.39, 3.5], "O10": [0.82, 9.85, 10.91], "O11": [6.63, 11.4, 6.18], "O15": [9.5, 10.18, 6.12], "O17": [6.44, 7.64, 3.71], "O18": [9.44, 9.26, 11.38], "O19": [0.57, 8.46, 5.31], "O20": [7.86, 2.83, 9.33], "O22": [3.37, 10.24, 10.46], "O24": [5.14, 2.95, 8.69], "O25": [3.74, 4.99, 2.17], "O26": [7.6, 3.0, 0.71], "O28": [3.36, 9.39, 7.73], "O29": [8.77, 8.28, 8.49], "O30": [8.13, 9.92, 3.62], "O31": [5.74, 5.7, 7.81], "O33": [6.25, 8.54, 9.61], "O34": [3.7, 5.29, 5.04], "O37": [0.36, 0.77, 0.4], "O38": [6.98, 8.33, 0.92], "O39": [4.71, 4.66, 11.01], "O42": [10.45, 3.61, 0.97], "O43": [6.02, 0.14, 9.08], "O44": [7.16, 5.5, 11.74], "O46": [2.06, 10.64, 3.88], "O47": [3.64, 7.51, 10.23], "O48": [2.4, 1.04, 10.03], "O49": [0.51, 7.26, 9.81], "O50": [6.09, 11.0, 0.6], "O53": [10.09, 0.76, 3.59], "O56": [0.47, 9.93, 7.92], "O59": [11.39, 9.48, 2.45], "O60": [4.97, 2.04, 0.29], "O61": [1.09, 2.21, 3.23], "O62": [2.87, 6.31, 7.61], "Y70": [6.36, 4.61, 9.59], "Y71": [1.79, -1.29, 6.12], "Y73": [5.64, 3.93, 1.41], "Y74": [1.08, 5.38, 8.8], "Y75": [7.37, 9.96, 8.06], "Y76": [4.51, 0.54, 1.96], "Y77": [10.66, 8.3, 7.39], "Y79": [7.02, 1.1, 10.94], "Y80": [4.03, 11.31, 8.65], "Y81": [6.79, 1.71, 7.68], "Y85": [10.07, 8.82, 4.27], "Y87": [1.58, 2.01, 7.28], "Y88": [1.96, 6.6, 5.63], "Y91": [4.66, 7.6, 8.16], "Y92": [2.98, 6.11, 0.41], "Y93": [12.09, 0.18, 2.76], "Y94": [2.12, 8.73, 2.85], "Y95": [10.35, 11.11, 10.61], "Y96": [3.63, 2.96, 10.27], "Y100": [4.97, 8.96, 0.02], "Y101": [9.07, 2.21, 2.13], "Y103": [4.55, 1.21, 5.18], "Y104": [7.92, 10.21, 1.46], "Co105": [1.95, -0.3, 11.29]}}, {"charge": "0", "unpaired_electrons": 4, "carriers": "on or beside the defect", "lowest_of_the_charges_tried_at_fermi_levels": "above 0.82 eV and below 2.01 eV", "formation_energy_in_r2scan_ev": 6.08, "bonds_of_the_added_Co": "O at 1.84, O at 1.90, O at 1.93, O at 1.98, O at 2.06 Å", "atoms_with_most_spin": [{"atom": "Co105", "spin": 3.13}, {"atom": "O4", "spin": 0.23, "from_the_added_atom_angstrom": 1.8, "bonds": "Co at 1.84, Y at 2.21, Y at 2.31, Y at 2.65 Å"}, {"atom": "O48", "spin": 0.2, "from_the_added_atom_angstrom": 1.9, "bonds": "Co at 1.90, Y at 2.27, Y at 2.40, Y at 2.65, Y at 2.95 Å"}, {"atom": "O10", "spin": 0.15, "from_the_added_atom_angstrom": 1.9, "bonds": "Co at 1.93, Y at 2.19, Y at 2.28, Y at 2.28 Å"}], "other_minima": [{"uncorrected_energy_over_this_in_hse06_ev": 0.06, "unpaired_electrons": 2}], "unpaired_electrons_tried_in_either_method": [0, 2, 4], "starts": {"HSE06": 4, "r²SCAN": 23}, "largest_force_ev_per_angstrom": 0.024, "relaxed_positions_of_atoms_that_moved_over_0.15_angstrom": {"O1": [3.9, 7.86, 1.6], "O2": [3.19, 0.4, 6.88], "O4": [2.64, 11.08, 1.36], "O5": [8.78, -0.23, 9.19], "O6": [6.31, 8.44, 6.74], "O7": [8.69, 0.48, 0.7], "O8": [3.25, 8.01, 4.42], "O9": [7.6, 13.4, 3.47], "O10": [0.81, 9.83, 10.94], "O11": [6.6, 11.43, 6.14], "O15": [9.39, 10.21, 6.17], "O17": [6.43, 7.63, 3.71], "O18": [9.44, 9.26, 11.4], "O19": [0.54, 8.48, 5.43], "O20": [7.86, 2.85, 9.31], "O22": [3.52, 10.17, 10.39], "O23": [5.84, 2.82, 5.98], "O24": [5.15, 2.97, 8.65], "O25": [3.75, 4.96, 2.15], "O26": [7.62, 2.99, 0.68], "O28": [3.33, 9.36, 7.67], "O29": [8.78, 8.29, 8.49], "O30": [8.13, 9.92, 3.63], "O31": [5.75, 5.7, 7.78], "O33": [6.25, 8.49, 9.57], "O37": [0.2, 0.85, 0.45], "O38": [6.99, 8.32, 0.92], "O39": [4.73, 4.63, 11.0], "O42": [10.44, 3.67, 0.98], "O44": [7.16, 5.5, 11.73], "O46": [2.02, 10.67, 3.92], "O47": [3.6, 7.44, 10.17], "O48": [2.41, 1.05, 9.97], "O49": [0.42, 7.33, 9.65], "O50": [6.09, 10.99, 0.58], "O53": [10.09, 0.75, 3.6], "O54": [0.42, 0.57, 6.06], "O56": [0.45, 9.96, 7.96], "O59": [11.4, 9.46, 2.46], "O60": [4.97, 2.02, 0.26], "O61": [1.08, 2.21, 3.23], "O62": [2.9, 6.29, 7.54], "Y67": [7.43, 3.68, 4.68], "Y70": [6.37, 4.62, 9.57], "Y71": [1.76, -1.29, 6.13], "Y73": [5.65, 3.9, 1.39], "Y74": [1.11, 5.39, 8.78], "Y75": [7.43, 9.97, 8.0], "Y76": [4.48, 0.5, 1.92], "Y79": [7.03, 1.08, 10.92], "Y80": [4.06, 11.28, 8.63], "Y81": [6.78, 1.73, 7.66], "Y87": [1.59, 2.0, 7.3], "Y91": [4.65, 7.59, 8.13], "Y92": [3.01, 6.09, 0.39], "Y93": [12.08, 0.2, 2.71], "Y94": [2.2, 8.86, 2.73], "Y95": [10.37, 11.12, 10.65], "Y96": [3.63, 2.95, 10.23], "Y100": [4.96, 8.96, -0.05], "Y101": [9.11, 2.2, 2.1], "Y103": [4.54, 1.2, 5.15], "Y104": [7.9, 10.2, 1.46], "Co105": [1.97, -0.28, 11.25]}}, {"charge": "−1", "unpaired_electrons": 3, "carriers": "on or beside the defect", "lowest_of_the_charges_tried_at_fermi_levels": "above 2.01 eV and below 3.72 eV", "formation_energy_in_r2scan_ev": 7.63, "correction_included_in_hse06_ev": 0.14, "bonds_of_the_added_Co": "O at 1.97, O at 1.99, O at 2.01, O at 2.06, O at 2.27 Å", "atoms_with_most_spin": [{"atom": "Co105", "spin": 2.69}], "other_minima": [{"uncorrected_energy_over_this_in_hse06_ev": 0.05, "unpaired_electrons": 3}], "unpaired_electrons_tried_in_either_method": [1, 3], "starts": {"HSE06": 2, "r²SCAN": 21}, "largest_force_ev_per_angstrom": 0.028, "relaxed_positions_of_atoms_that_moved_over_0.15_angstrom": {"O1": [3.9, 7.85, 1.6], "O2": [3.2, 0.4, 6.85], "O4": [2.67, 11.02, 1.45], "O5": [8.75, -0.23, 9.2], "O6": [6.29, 8.45, 6.75], "O7": [8.65, 0.45, 0.71], "O8": [3.25, 8.03, 4.41], "O9": [7.64, 13.39, 3.45], "O10": [0.75, 9.81, 10.98], "O11": [6.61, 11.42, 6.14], "O15": [9.41, 10.22, 6.16], "O17": [6.43, 7.63, 3.73], "O18": [9.4, 9.26, 11.42], "O19": [0.53, 8.49, 5.47], "O20": [7.84, 2.86, 9.31], "O22": [3.55, 10.17, 10.37], "O23": [5.85, 2.82, 5.96], "O24": [5.14, 2.99, 8.62], "O25": [3.76, 4.96, 2.14], "O26": [7.64, 2.99, 0.69], "O28": [3.3, 9.38, 7.68], "O29": [8.76, 8.31, 8.5], "O30": [8.14, 9.92, 3.64], "O33": [6.24, 8.5, 9.58], "O37": [0.04, 0.92, 0.5], "O38": [6.96, 8.31, 0.93], "O39": [4.73, 4.65, 10.98], "O42": [10.44, 3.71, 0.98], "O44": [7.15, 5.49, 11.73], "O46": [1.96, 10.69, 3.97], "O47": [3.56, 7.43, 10.17], "O48": [2.37, 1.15, 9.77], "O49": [0.39, 7.35, 9.62], "O50": [6.06, 10.98, 0.58], "O53": [10.13, 0.74, 3.62], "O54": [0.42, 0.6, 6.13], "O56": [0.41, 9.98, 8.0], "O59": [11.41, 9.43, 2.48], "O60": [4.96, 2.03, 0.24], "O61": [1.1, 2.22, 3.2], "O62": [2.9, 6.31, 7.51], "O63": [-0.4, 1.58, 8.9], "Y67": [7.46, 3.66, 4.66], "Y70": [6.36, 4.63, 9.56], "Y71": [1.74, -1.27, 6.16], "Y73": [5.66, 3.91, 1.37], "Y74": [1.1, 5.41, 8.78], "Y75": [7.39, 9.98, 8.02], "Y76": [4.45, 0.49, 1.91], "Y79": [7.03, 1.07, 10.92], "Y80": [4.03, 11.31, 8.63], "Y81": [6.77, 1.74, 7.65], "Y82": [10.38, 11.68, 7.48], "Y85": [10.1, 8.83, 4.34], "Y87": [1.62, 1.99, 7.38], "Y91": [4.61, 7.61, 8.13], "Y92": [3.0, 6.08, 0.39], "Y93": [12.11, 0.22, 2.65], "Y94": [2.24, 8.96, 2.71], "Y95": [10.37, 11.12, 10.68], "Y96": [3.62, 2.96, 10.2], "Y97": [8.41, 11.82, 4.78], "Y100": [4.93, 8.97, -0.05], "Y101": [9.17, 2.17, 2.08], "Y103": [4.52, 1.19, 5.14], "Y104": [7.87, 10.2, 1.47], "Co105": [1.99, -0.26, 11.22]}}, {"charge": "−2", "unpaired_electrons": 2, "carriers": "on or beside the defect", "lowest_of_the_charges_tried_at_fermi_levels": "above 3.72 eV", "formation_energy_in_r2scan_ev": 10.35, "correction_included_in_hse06_ev": 0.39, "bonds_of_the_added_Co": "O at 2.10, O at 2.10, O at 2.11, O at 2.29, Y at 2.85 Å", "atoms_with_most_spin": [{"atom": "Co105", "spin": 2.0}], "other_minima": [{"uncorrected_energy_over_this_in_hse06_ev": 0.28, "unpaired_electrons": 2}], "unpaired_electrons_tried_in_either_method": [0, 2, 4], "starts": {"HSE06": 3, "r²SCAN": 15}, "largest_force_ev_per_angstrom": 0.018, "relaxed_positions_of_atoms_that_moved_over_0.15_angstrom": {"O4": [3.51, 10.37, 0.94], "O5": [8.79, -0.04, 9.25], "O7": [9.02, 0.39, 0.81], "O9": [7.59, 13.43, 3.53], "O10": [1.04, 9.53, 11.65], "O11": [6.59, 11.54, 6.06], "O12": [4.99, 11.02, 3.67], "O18": [9.48, 9.18, 11.2], "O20": [7.93, 2.93, 9.37], "O22": [4.11, 9.4, 9.73], "O25": [3.87, 4.93, 2.19], "O26": [7.65, 2.84, 0.72], "O28": [2.83, 9.15, 7.42], "O34": [3.72, 5.41, 4.97], "O37": [0.35, 0.73, 0.2], "O42": [10.41, 3.58, 0.95], "O44": [7.17, 5.33, 11.82], "O45": [0.9, 5.46, 4.25], "O48": [2.74, 0.83, 9.45], "O50": [6.4, 10.94, 0.59], "O51": [6.61, 4.93, 3.17], "O52": [9.72, 3.78, 3.87], "O53": [10.16, 0.77, 3.59], "O57": [2.02, 3.95, 11.11], "O59": [10.42, 9.41, 2.33], "O60": [5.09, 1.91, 0.2], "O61": [0.93, 3.01, 2.97], "O63": [-0.19, 1.66, 8.74], "Y72": [1.84, 8.91, 9.57], "Y73": [5.69, 3.8, 1.4], "Y76": [4.63, 0.4, 1.81], "Y78": [8.18, 7.45, 10.55], "Y79": [7.23, 0.97, 10.9], "Y80": [4.15, 10.99, 8.28], "Y84": [-0.19, 5.04, 2.35], "Y86": [8.91, 4.48, -0.39], "Y89": [11.13, 7.88, 11.98], "Y90": [11.3, 2.33, 4.71], "Y93": [11.5, -0.31, 2.19], "Y95": [10.5, 10.95, 10.48], "Y96": [3.74, 2.75, 10.17], "Y99": [2.81, 3.77, 3.71], "Y101": [9.12, 2.21, 2.15], "Y104": [8.26, 10.09, 1.55], "Co105": [2.29, -0.28, 11.17]}}]}